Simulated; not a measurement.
{"formula": "Cs3Mo4O4(PO4)3", "space_group": "P1", "property": "magnetic ground state among collinear orders", "method": {"name": "r²SCAN+U (U = 2.7 eV on Mo)", "program": "our DFT code", "known_error": "On oxides and halides with a U in our tests, it told rightly whether a magnet has a net moment or is an antiferromagnet in 158 of 184, missed measured ordered moments by 0.3 μB on average, and gave an order to 10 of 11 that really have none. Its competing phases and elements may have used any of our builds. Put on one zero, their energies agreed within 0.13 meV per atom in nine of ten, but about one magnetic run in fifty ended in another state."}, "notes": ["The moments are spins alone, and a site's is that within a sphere whose radius is about 0.4 of its atom's shortest bond. That holds only a third to three quarters of a 4d or 5d ion's spin.", "A label such as Mo1 counts that element's sites, in the structure's order.", "In r²SCAN+U, our DFT code puts Mo₂O₃, of which our lists have no measured sample, 0.2 eV per Mo below a mixture of Mo and MoO₂, with the metal at its fitted energy. VASP, whose U acts on other orbitals, puts it 0.1 eV above. So the energy of a reaction in which trivalent Mo changes its valence is unsure by a few tenths of an eV per Mo, which can bear on the energy above the hull.", "The gap in r²SCAN+U may be too narrow, but a U on Mo or W can also open a gap in a crystal that is really a metal.", "With a U, an order of the d orbitals can distort a crystal far more than it really does."], "caution": "Some of these results are doubtful; see the notes after them.", "structure": {"cell": {"a": 7.985, "b": 8.007, "c": 8.03, "alpha": 90.59, "beta": 91.02, "gamma": 91.09}, "sites": [["Cs", "1a", 0, 0, 0], ["Cs", "1a", 0.0137, 0.496, 0.4864], ["Cs", "1a", 0.5034, 0.9932, 0.4925], ["Mo", "1a", 0.371, 0.6316, 0.8709], ["Mo", "1a", 0.3743, 0.3668, 0.1326], ["Mo", "1a", 0.6385, 0.3639, 0.8665], ["Mo", "1a", 0.6432, 0.6349, 0.1415], ["P", "1a", 0.0066, 0.497, 0.9975], ["P", "1a", 0.5067, 0.9979, 0.0012], ["P", "1a", 0.5089, 0.498, 0.5038], ["O", "1a", 0.1074, 0.3793, 0.1092], ["O", "1a", 0.1162, 0.6027, 0.877], ["O", "1a", 0.3826, 0.6283, 0.1232], ["O", "1a", 0.3868, 0.0998, 0.1078], ["O", "1a", 0.3892, 0.3792, 0.8686], ["O", "1a", 0.3943, 0.6106, 0.6074], ["O", "1a", 0.3935, 0.884, 0.8834], ["O", "1a", 0.3948, 0.381, 0.3962], ["O", "1a", 0.6168, 0.1015, 0.8823], ["O", "1a", 0.6204, 0.3808, 0.6118], ["O", "1a", 0.6201, 0.6206, 0.8806], ["O", "1a", 0.6247, 0.9008, 0.1169], ["O", "1a", 0.6295, 0.6108, 0.4062], ["O", "1a", 0.6372, 0.3738, 0.1117], ["O", "1a", 0.8951, 0.3833, 0.8803], ["O", "1a", 0.9107, 0.6186, 0.1071]], "relaxed_in": "r²SCAN+U (U = 2.7 eV on Mo)", "starting_structure": "a calculated one from the Open Quantum Materials Database"}, "values": {"magnetic_order": "ferrimagnetic", "kind_of_order_is_decided_in_this_method": true, "net_moment_μB_per_formula_unit": 4.0, "magnetisation_T": 0.091, "site_moments_μB": {"Mo1": 1.1, "Mo4": 1.69, "Mo2": -1.69, "Mo3": 1.11, "O11": 0.07, "O3": 0.04}, "list_of_orders": [{"order": "spins opposed in all of the Mo1–Mo4 pairs at 2.97 Å, all of the Mo2–Mo4 pairs at 3.02 Å, none of the Mo2–Mo3 pairs at 6.19 Å, half of the Mo1–Mo3 pairs at 6.19 Å and all of the Mo2–Mo3 pairs at 6.23 Å", "energy_meV_per_magnetic_atom": -0.2}, {"order": "spins opposed in all of the Mo1–Mo4 pairs at 2.97 Å, all of the Mo2–Mo4 pairs at 3.02 Å, all of the Mo2–Mo3 pairs at 6.19 Å, all of the Mo1–Mo3 pairs at 6.19 Å and all of the Mo2–Mo3 pairs at 6.23 Å", "energy_meV_per_magnetic_atom": 0}, {"order": "spins opposed in all of the Mo1–Mo4 pairs at 2.97 Å, all of the Mo2–Mo4 pairs at 3.02 Å, none of the Mo2–Mo3 pairs at 6.19 Å, none of the Mo1–Mo3 pairs at 6.19 Å and all of the Mo2–Mo3 pairs at 6.23 Å", "energy_meV_per_magnetic_atom": 0.1}, {"order": "the ground state's order (spins opposed in none of the Mo1–Mo4 pairs at 2.97 Å, all of the Mo2–Mo4 pairs at 3.02 Å, all of the Mo2–Mo3 pairs at 6.19 Å, none of the Mo1–Mo3 pairs at 6.19 Å and all of the Mo2–Mo3 pairs at 6.23 Å)", "energy_meV_per_magnetic_atom": 15.8}]}, "ground_state": {"method": "r²SCAN+U", "program": "our DFT code", "energy_above_hull_meV_per_atom": 21}, "notes_on_the_results": {"notes": ["By their coarse meshes of k-points, the list's energies can be several meV off.", "The crystal's relaxation began in space group P-43m with 26 atoms in the primitive cell, and didn't keep that symmetry.", "Spins are opposed in all of the Mo1–Mo2 pairs at 3.00 Å and in all of the Mo2–Mo4 pairs at 3.01 Å.", "This is the lowest state found from 36 collinear starts. The list's distances and energies, per Mo, are from rougher runs with fewer k-points, on the structure relaxed from parallel spins. With the two compared states relaxed and with the full k-points, this state lies 2.0 meV per Mo below the state that parallel spins led to. The order that is lowest in the list ends 1.7 meV per Mo above this one. Some spins of a parallel start turned over by themselves, so there is no relaxed parallel state to compare with. The list leaves out further states, from +0.3 up.", "This order ends lower than in the list, after a relaxation that shifts atoms by up to 0.08 Å.", "The electrons with a U may settle in several states, and this is the lowest that a search found in this cell. The orbitals with a U have less symmetry than the starting structure, and the atoms were free to follow. A run that starts from free atoms' orbitals, with high parallel spins, ends instead in a metal with moments of 0.3 μB. That lies 25 meV per atom above the lowest state that a search of the orbitals finds, with both on a starting guess that a learned potential had relaxed and DFT hadn't.", "A U works against bonds between atoms of Mo or W, and favours moments in their place. In our tests the U stretched the Mo–Mo pairs of four halides 0.6 to 0.7 Å beyond their measured lengths, which r²SCAN alone missed by 0.2 to 0.3. It stretched two other crystals' by 0.2, and left several as they were. In this crystal, atoms of Mo or W have moments, and their polyhedra share edges or faces. Not all such neighbours really bond. But if these do, their moments, their couplings and the gap may be false, and a form with shorter bonds may be more stable. An oxide may also seem much more stable than it is: of 36 with such moments, the U lowered the energy above the hull in 28, and by over 100 meV per atom in 11."]}}